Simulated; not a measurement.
{"material": "amorphous Sb₅₃Te₂₂S₁₈Se₇", "nominal_atomic_percent": {"S": 18.0, "Sb": 53.0, "Se": 7.0, "Te": 22.0}, "how_its_cells_were_made": "A learned potential (a NEP) cooled 6 melts of about 100 atoms (starting temperature 1200 K) at 0.7 to 2.1 K/ps, under 0.3 GPa, and another, PET-MAD, annealed them. VASP, in r²SCAN+rVV10 without spin, then relaxed each glass's atoms and volume at 0 K. The melts were cooled under a load, which was chosen to bring six trial glasses near their measured densities. So fast a quench leaves more disorder than a real glass has, and the composition may really crystallise or unmix.", "cell": "Number 4 of 6. One cell's values scatter about the glass's.", "atoms_in_the_cell": {"S": 18, "Sb": 54, "Se": 7, "Te": 22}, "structure": {"method": "A learned potential's quench, last relaxed in r²SCAN+rVV10 by our DFT code.", "cubic_cell_side_angstrom": 14.748, "positions_angstrom": {"S": [[10.37, 3.59, 2.63], [12.28, 6.76, 9.49], [8.06, 9.97, 13.82], [6.94, 5.29, 8.65], [12.13, 12.0, 5.43], [4.28, 9.47, 13.92], [5.74, 2.4, 7.25], [9.31, 8.24, 7.84], [11.89, 0.23, 3.05], [6.33, 0.19, 3.39], [0.78, 2.21, 9.7], [13.12, 10.25, 8.42], [11.9, 9.03, 13.82], [1.95, 7.92, 1.81], [3.7, 14.49, 8.12], [12.97, 2.75, 0.77], [1.55, 1.17, 0.78], [11.37, 13.39, 8.85]], "Sb": [[11.28, 2.18, 4.55], [10.55, 13.0, 3.65], [10.78, 11.04, 8.35], [7.58, 11.01, 2.2], [1.12, 2.78, 2.62], [1.98, 14.4, 12.03], [14.53, 1.78, 13.84], [1.66, 11.48, 12.67], [10.47, 9.26, 3.6], [5.89, 1.3, 10.63], [4.54, 3.7, 4.6], [10.69, 1.75, 0.62], [11.45, 6.64, 14.28], [7.74, 11.6, 12.0], [9.07, 7.38, 5.5], [6.71, 12.56, 4.46], [3.47, 7.95, 10.27], [4.31, 8.51, 3.42], [13.64, 3.95, 9.23], [3.36, 4.55, 2.1], [3.34, 7.18, 14.62], [4.67, 10.82, 1.58], [12.16, 11.56, 1.75], [4.86, 2.6, 0.65], [2.51, 0.88, 4.26], [12.77, 5.91, 3.51], [10.15, 2.76, 10.81], [3.43, 4.28, 8.49], [7.26, 4.43, 10.9], [5.88, 14.71, 7.09], [3.6, 2.82, 12.76], [1.88, 2.0, 7.38], [8.0, 3.39, 6.94], [12.73, 8.03, 7.35], [10.54, 12.32, 14.23], [3.88, 10.34, 7.1], [3.61, 6.02, 6.2], [9.59, 14.69, 11.5], [14.44, 14.64, 10.24], [7.27, 0.75, 13.16], [7.12, 4.44, 0.35], [4.23, 14.44, 2.25], [6.4, 8.4, 12.88], [5.23, 7.87, 7.85], [0.67, 5.65, 4.86], [14.22, 13.65, 1.43], [7.97, 2.8, 2.66], [12.53, 14.05, 6.76], [7.14, 4.85, 4.47], [9.92, 6.11, 8.94], [12.81, 9.33, 11.45], [0.9, 7.58, 7.12], [14.6, 8.76, 0.61], [4.34, 13.62, 10.61]], "Se": [[9.54, 3.44, 13.72], [7.5, 14.51, 9.18], [13.77, 6.2, 0.69], [11.5, 14.66, 13.32], [4.14, 12.31, 3.97], [6.19, 9.98, 10.71], [10.37, 10.29, 10.83]], "Te": [[4.77, 5.37, 12.04], [0.88, 8.25, 12.78], [11.08, 5.32, 5.92], [2.02, 9.65, 5.08], [1.22, 4.2, 13.35], [8.91, 6.72, 11.57], [13.68, 11.96, 12.16], [6.52, 9.47, 5.06], [12.56, 3.67, 11.9], [1.95, 10.09, 9.23], [0.49, 13.64, 4.08], [1.54, 11.78, 0.77], [14.4, 3.35, 6.12], [5.98, 7.08, 1.2], [8.98, 0.91, 5.45], [5.64, 13.12, 13.38], [13.2, 8.62, 4.0], [8.5, 13.54, 1.04], [1.45, 5.95, 9.68], [9.76, 7.16, 1.83], [11.63, 2.21, 8.37], [0.37, 13.46, 7.8]]}}, "density": {"method": "The volume that VASP's r²SCAN+rVV10 gave after the learned potential's quench.", "known_error": "It was about 4% under the measured density in 32 chalcogenide glasses and films.", "g_per_cm3": 5.44}, "thermal_conductivity": {"method": "Calculated by the harmonic theory of Allen and Feldman, in r²SCAN+rVV10 without spin, by our plane-wave PAW DFT code. That relaxed the cell's atoms again at its volume, to 0.003 eV/Å, and found its force constants by perturbation theory, at 300 eV and Γ. They were interpolated to 4×4×4 wavevectors, with the long-ranged forces of the Born charges. A mode's diffusivity sums its couplings to the others by the heat flux, and we gave that sum's delta function a Gaussian's standard deviation of 0.33 meV, which is four spacings of the lower half of the modes. The modes have Bose–Einstein statistics, and the structure is frozen at every temperature. Anharmonicity, the long free paths of sound waves, any electrons' heat and a film's interfaces are left out.", "known_error": "It usually reads low, and it failed its check on changes. For about 35 chalcogenide glasses and films at room temperature, it gave a median of about 0.75 of the measured value, and 0.6 to 1.15 for eight in ten. Most bulk selenides read about 0.7, as did Ge₂Sb₂Te₅, the best-measured film, while one laboratory's films and two Te-rich glasses mostly read high. It followed the changes among bulk Ge–Ga–Se glasses, but among like tellurides it did worse than assuming none. Other temperatures are unchecked, and many such glasses soften or crystallise below 600 K.", "at_300_k_w_per_m_k": 0.168, "along_x_y_and_z_at_300_k_w_per_m_k": [0.182, 0.15, 0.171], "by_temperature_w_per_m_k": {"100 K": 0.154, "150 K": 0.162, "200 K": 0.165, "250 K": 0.167, "300 K": 0.168, "400 K": 0.169, "500 K": 0.169, "600 K": 0.17}}, "dielectric_response": {"method": "Perturbation theory in r²SCAN+rVV10 by our DFT code, on one shifted k-point, with the ions' part from the harmonic modes at Γ. One soft mode can dominate that part in a cell.", "known_error": "These weren't checked against measurements, and defect levels in a quenched cell's gap can inflate them. In 99 chalcogenide cells the electronic constant was a median 6% above that of a method in VASP, and the static one 9%. In this cell, the program warned that the k-points may be too few for this response.", "electronic_dielectric_constant": 17.2, "static_dielectric_constant": 51.7, "mean_born_charges_e": {"S": -2.84, "Sb": 2.26, "Se": -2.92, "Te": -2.3}}, "notes_on_the_results": {"remarks": ["2 of the 6 melts showed Bragg peaks at first, and ended amorphous only when cooled again, faster."]}, "run_times": ["r²SCAN+rVV10 relaxation, perturbation theory with a field and Allen–Feldman sums in our DFT code (101 atoms): 1,036 s on 16 vCPUs (AMD EPYC)."]}